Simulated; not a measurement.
{"formula": "C4H4MnN8O2", "space_group": "P2_1/c", "property": "band gap", "method": {"name": "HSE06, without phonons or spin–orbit coupling", "program": "dft", "known_error": "In our tests on eight chalcogenides of divalent manganese, HSE06 missed the measured gap by 0.3 eV on average, and was about 1 eV too narrow in the one oxide."}, "notes": ["Whether the gap is direct is judged in the zone of the magnetic cell, which is twice as large as the crystal's primitive cell and folds its bands.", "The remaining notes are on the crystal's structure and ground state.", "r²SCAN makes azides too stable beside N₂. So an azide can seem stable though the real one would release energy by giving off N₂.", "r²SCAN+rVV10 can choose the wrong magnetic order, or give one to a crystal that really has none."], "values": {"band_gap_eV": 2.04, "gap_type": "indirect", "least_direct_gap_eV": 2.13}, "structure": {"cell": {"a": 6.268, "b": 9.947, "c": 6.425, "beta": 99.32}, "sites": [["Mn", "2a", 0, 0, 0], ["C", "4e", 0.372, 0.1101, 0.495], ["C", "4e", 0.4761, 0.0618, 0.6832], ["O", "4e", 0.2935, 0.0936, 0.1333], ["N", "4e", 0.0165, 0.6409, 0.7519], ["N", "4e", 0.097, 0.7463, 0.7926], ["N", "4e", 0.1748, 0.6482, 0.3376], ["N", "4e", 0.3961, 0.0484, 0.3125], ["H", "4e", 0.2685, 0.1973, 0.4837], ["H", "4e", 0.4606, 0.1047, 0.8346]], "relaxed_in": "r²SCAN+rVV10", "starting_structure": "a measured one from the Crystallography Open Database"}, "ground_state": {"method": "r²SCAN+rVV10", "program": "dft", "energy_above_hull_meV_per_atom": 520, "band_gap_eV": 1.1, "magnetic_order": "antiferromagnetic"}, "run_times": {"this_property": ["HSE06 single point with band energies (76 atoms, 12 k-points, bands at 7 k-points, spin-polarised): 2.3 min on 32 vCPUs (AMD EPYC)."]}}